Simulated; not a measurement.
{"material": "In₀.₇₅Ga₀.₂₅P/Hg₀.₃₁₂₅Zn₀.₆₈₇₅S on Ge(110)", "family": "junctions between semiconductors of different families", "design": {"substrate": "Ge", "face": "110", "first": "In0.75Ga0.25P", "second": "Hg0.3125Zn0.6875S"}, "junction": "In₀.₇₅Ga₀.₂₅P/Hg₀.₃₁₂₅Zn₀.₆₈₇₅S on Ge(110)", "substrate": "Ge", "face": "110", "method": "VASP. Each layer is strained to the substrate's lattice and relaxed in r²SCAN+rVV10. Its band edges are HSE06's, plus the shift that spin–orbit coupling gives the valence edge in r²SCAN. A superlattice of the two, relaxed in r²SCAN, lines them up. An alloy's conduction edge is the centre of its lowest unfolded valley. Its valence edge comes from the centre of its cell's three top levels, split again by the standard three-band formula, with its parents' calculated splitting under this strain and the cell's own strength of spin–orbit coupling.", "check_against_measurements": {"summary": "Against 14 measured junctions between families, the barrier for holes missed by 0.38 eV on average and by up to 0.75. Ten have germanium or its tin alloy as one side, six of them from one laboratory, and all ten steps came out too large in size. Only two join a III–V to a II–VI, and both came out about 0.2 eV too small. The other two, with silicon and copper chloride, came out 0.6 eV too small, and silicon-rich layers were left out of these rules after that was seen. Ten were measured on (001), where the offset depends on the interface's make-up, and all were calculated on (110). Barriers for electrons missed by 0.34 on average, their changes were no better than predicting none, and the gaps weren't scored.", "properties": {"barrier for holes": {"bar": "missed, with values 0.38 eV off on average against a bar of 0.34, though its error in a change is 0.17 where predicting no change has 0.49", "least_change_taken_as_resolved": "0.65 eV"}}, "failed": {"barrier for electrons": "an error in a change of 0.34 eV, against a bar of 0.17 and 0.33 for predicting no change"}}, "limits": "The atoms are at rest and the interfaces abrupt. Each layer is taken as coherent and uniform, whether or not it could be grown so. This method's gaps are mostly too small, by up to about 0.3 eV in cubic III–V compounds, 0.5 in cubic II–VI ones and 0.9 in ZnO, so it can close a narrow gap that is really open. Real interfaces between families mix and dope each other, which is left out. Against the centre of the top levels in cells of 256 atoms, in r²SCAN without spin–orbit coupling, an alloy's valence edge was mostly within 0.04 eV, but up to 0.12 too low in alloys of very unlike anions, whose highest, partly localised level lay up to 0.18 above it. The small cell also mixes the valleys, so the conduction edge can lie 0.3 eV above the cell's lowest level, and is then uncertain by about 0.1.", "definition": "A barrier is the step in energy that a carrier meets in passing from the first layer into the second, as the mean of the superlattice's two interfaces. For electrons it is the second layer's conduction edge less the first's, and for holes the first layer's valence edge less the second's.", "barriers_eV": {"HSE06": {"electrons": -0.481, "holes": 0.765}, "HSE06 with spin–orbit coupling": {"electrons": -0.481, "holes": 0.773}}, "alignment_as_calculated": "of type II, with electrons in the second layer and holes in the first, whose edges lie 1.14 eV apart, though its smaller barrier is near enough to zero for the method's error to change the type", "first_layer": {"material": "In0.75Ga0.25P", "cell": "one special quasirandom structure of 32 atoms", "unstrained_a_by_Vegards_law_A": 5.773, "mean_strain_in_plane_percent": -2.13, "strain_along_growth_axis_percent": 1.55, "mean_tensile_stress_in_plane_GPa": -3.2, "mean_bond_lengths_A": {"Ga–P": 2.367, "In–P": 2.518}, "band_gap_eV": {"HSE06": 1.632, "HSE06 with spin–orbit coupling": 1.621}, "HSE06_valleys_above_conduction_edge_eV": {"Γ": [0.0], "X": [0.58, 0.58, 0.28], "Δ": [0.64, 0.64, 0.34], "L": [0.71, 0.71, 0.35, 0.35]}, "splitting_of_top_two_valence_bands_from_its_parents_under_this_strain_eV": 0.07, "small_cells_own_highest_level_above_the_valence_edge_eV": 0.014, "structure_before_relaxing": {"cell_A": [[7.99, 0.0, 0.0], [0.0, 11.3, 0.0], [0.0, 0.0, 8.27]], "symbols": ["In", "P", "In", "P", "In", "P", "In", "P", "In", "P", "In", "P", "Ga", "P", "Ga", "P", "In", "P", "In", "P", "Ga", "P", "In", "P", "In", "P", "In", "P", "Ga", "P", "In", "P"], "positions_A": [[0.0, 0.0, 1.034], [0.0, 1.412, 3.101], [1.998, 2.825, 3.101], [1.998, 4.238, 1.034], [0.0, 0.0, 5.169], [0.0, 1.412, 7.237], [1.998, 2.825, 7.237], [1.998, 4.238, 5.169], [0.0, 5.65, 1.034], [0.0, 7.062, 3.101], [1.998, 8.475, 3.101], [1.998, 9.888, 1.034], [0.0, 5.65, 5.169], [0.0, 7.062, 7.237], [1.998, 8.475, 7.237], [1.998, 9.888, 5.169], [3.995, 0.0, 1.034], [3.995, 1.412, 3.101], [5.993, 2.825, 3.101], [5.993, 4.238, 1.034], [3.995, 0.0, 5.169], [3.995, 1.412, 7.237], [5.993, 2.825, 7.237], [5.993, 4.238, 5.169], [3.995, 5.65, 1.034], [3.995, 7.062, 3.101], [5.993, 8.475, 3.101], [5.993, 9.888, 1.034], [3.995, 5.65, 5.169], [3.995, 7.062, 7.237], [5.993, 8.475, 7.237], [5.993, 9.888, 5.169]]}, "structure_after_relaxing": {"cell_A": [[7.99, 0.0, 0.0], [0.0, 11.3, 0.0], [0.0, 0.0, 8.291]], "symbols": ["In", "P", "In", "P", "In", "P", "In", "P", "In", "P", "In", "P", "Ga", "P", "Ga", "P", "In", "P", "In", "P", "Ga", "P", "In", "P", "In", "P", "In", "P", "Ga", "P", "In", "P"], "positions_A": [[0.026, -0.021, 1.016], [0.007, 1.39, 3.114], [2.018, 2.867, 3.169], [2.009, 4.192, 1.038], [0.023, -0.002, 5.199], [-0.001, 1.423, 7.249], [2.021, 2.875, 7.197], [1.997, 4.394, 5.182], [0.018, 5.705, 1.015], [0.003, 6.987, 3.219], [2.015, 8.478, 3.158], [2.002, 9.716, 0.924], [0.018, 5.702, 5.195], [0.095, 7.073, 7.136], [2.017, 8.45, 7.192], [2.093, 9.869, 5.284], [3.972, -0.012, 1.02], [3.979, 1.299, 3.226], [5.966, 2.869, 3.174], [5.983, 4.222, 1.035], [3.973, -0.014, 5.205], [3.995, 1.331, 7.142], [5.968, 2.88, 7.203], [5.993, 4.423, 5.2], [3.979, 5.706, 1.016], [3.993, 6.956, 3.212], [5.976, 8.469, 3.168], [5.992, 9.807, 1.039], [3.978, 5.693, 5.197], [3.902, 7.043, 7.147], [5.978, 8.468, 7.199], [5.896, 9.962, 5.184]]}}, "second_layer": {"material": "Hg0.3125Zn0.6875S", "cell": "one special quasirandom structure of 32 atoms", "unstrained_a_by_Vegards_law_A": 5.539, "mean_strain_in_plane_percent": 2.0, "strain_along_growth_axis_percent": -1.95, "mean_tensile_stress_in_plane_GPa": 2.5, "mean_bond_lengths_A": {"Hg–S": 2.551, "Zn–S": 2.36}, "band_gap_eV": {"HSE06": 1.916, "HSE06 with spin–orbit coupling": 1.912}, "HSE06_valleys_above_conduction_edge_eV": {"Γ": [0.0], "L": [1.46, 1.36, 1.56, 1.6], "X": [2.17, 2.18, 2.06], "Δ": [2.26, 2.26, 2.18]}, "splitting_of_top_two_valence_bands_from_its_parents_under_this_strain_eV": 0.145, "small_cells_own_highest_level_above_the_valence_edge_eV": 0.032, "structure_before_relaxing": {"cell_A": [[7.99, 0.0, 0.0], [0.0, 11.3, 0.0], [0.0, 0.0, 7.741]], "symbols": ["Hg", "S", "Zn", "S", "Hg", "S", "Hg", "S", "Zn", "S", "Hg", "S", "Zn", "S", "Zn", "S", "Hg", "S", "Zn", "S", "Zn", "S", "Zn", "S", "Zn", "S", "Zn", "S", "Zn", "S", "Zn", "S"], "positions_A": [[0.0, 0.0, 0.968], [0.0, 1.412, 2.903], [1.998, 2.825, 2.903], [1.998, 4.238, 0.968], [0.0, 0.0, 4.838], [0.0, 1.412, 6.773], [1.998, 2.825, 6.773], [1.998, 4.238, 4.838], [0.0, 5.65, 0.968], [0.0, 7.062, 2.903], [1.998, 8.475, 2.903], [1.998, 9.888, 0.968], [0.0, 5.65, 4.838], [0.0, 7.062, 6.773], [1.998, 8.475, 6.773], [1.998, 9.888, 4.838], [3.995, 0.0, 0.968], [3.995, 1.412, 2.903], [5.993, 2.825, 2.903], [5.993, 4.238, 0.968], [3.995, 0.0, 4.838], [3.995, 1.412, 6.773], [5.993, 2.825, 6.773], [5.993, 4.238, 4.838], [3.995, 5.65, 0.968], [3.995, 7.062, 2.903], [5.993, 8.475, 2.903], [5.993, 9.888, 0.968], [3.995, 5.65, 4.838], [3.995, 7.062, 6.773], [5.993, 8.475, 6.773], [5.993, 9.888, 4.838]]}, "structure_after_relaxing": {"cell_A": [[7.99, 0.0, 0.0], [0.0, 11.3, 0.0], [0.0, 0.0, 7.681]], "symbols": ["Hg", "S", "Zn", "S", "Hg", "S", "Hg", "S", "Zn", "S", "Hg", "S", "Zn", "S", "Zn", "S", "Hg", "S", "Zn", "S", "Zn", "S", "Zn", "S", "Zn", "S", "Zn", "S", "Zn", "S", "Zn", "S"], "positions_A": [[-0.059, -0.029, 1.006], [0.006, 1.702, 2.89], [2.018, 2.947, 2.896], [2.005, 4.418, 1.059], [-0.043, -0.083, 4.762], [-0.136, 1.573, 6.713], [2.044, 2.852, 6.714], [2.001, 4.437, 4.701], [-0.036, 5.643, 0.934], [-0.15, 6.948, 2.89], [2.004, 8.285, 2.917], [1.991, 9.774, 0.852], [-0.033, 5.631, 4.82], [0.002, 7.057, 6.697], [2.022, 8.364, 6.688], [2.138, 9.905, 4.903], [4.032, -0.01, 1.016], [3.996, 1.587, 3.002], [5.977, 2.938, 2.896], [5.978, 4.282, 0.939], [4.034, 0.004, 4.783], [4.16, 1.455, 6.61], [5.979, 2.926, 6.704], [5.988, 4.306, 4.818], [4.027, 5.631, 0.936], [4.138, 6.919, 2.881], [5.968, 8.348, 2.903], [5.985, 9.63, 0.966], [4.028, 5.628, 4.819], [3.994, 7.023, 6.712], [5.971, 8.351, 6.688], [5.854, 9.758, 4.777]]}}, "superlattice_before_relaxing": {"cell_A": [[7.99, 0.0, 0.0], [0.0, 11.3, 0.0], [0.0, 0.0, 31.943]], "symbols": ["In", "P", "In", "P", "In", "P", "In", "P", "In", "P", "In", "P", "Ga", "P", "Ga", "P", "In", "P", "In", "P", "Ga", "P", "In", "P", "In", "P", "In", "P", "Ga", "P", "In", "P", "In", "P", "In", "P", "In", "P", "In", "P", "In", "P", "In", "P", "Ga", "P", "Ga", "P", "In", "P", "In", "P", "Ga", "P", "In", "P", "In", "P", "In", "P", "Ga", "P", "In", "P", "Hg", "S", "Zn", "S", "Hg", "S", "Hg", "S", "Zn", "S", "Hg", "S", "Zn", "S", "Zn", "S", "Hg", "S", "Zn", "S", "Zn", "S", "Zn", "S", "Zn", "S", "Zn", "S", "Zn", "S", "Zn", "S", "Hg", "S", "Zn", "S", "Hg", "S", "Hg", "S", "Zn", "S", "Hg", "S", "Zn", "S", "Zn", "S", "Hg", "S", "Zn", "S", "Zn", "S", "Zn", "S", "Zn", "S", "Zn", "S", "Zn", "S", "Zn", "S"], "positions_A": [[0.026, 11.279, 1.016], [0.007, 1.39, 3.114], [2.018, 2.867, 3.169], [2.009, 4.192, 1.038], [0.023, 11.298, 5.199], [7.989, 1.423, 7.249], [2.021, 2.875, 7.197], [1.997, 4.394, 5.182], [0.018, 5.705, 1.015], [0.003, 6.987, 3.219], [2.015, 8.478, 3.158], [2.002, 9.716, 0.924], [0.018, 5.702, 5.195], [0.095, 7.073, 7.136], [2.017, 8.45, 7.192], [2.093, 9.869, 5.284], [3.972, 11.288, 1.02], [3.979, 1.299, 3.226], [5.966, 2.869, 3.174], [5.983, 4.222, 1.035], [3.973, 11.286, 5.205], [3.995, 1.331, 7.142], [5.968, 2.88, 7.203], [5.993, 4.423, 5.2], [3.979, 5.706, 1.016], [3.993, 6.956, 3.212], [5.976, 8.469, 3.168], [5.992, 9.807, 1.039], [3.978, 5.693, 5.197], [3.902, 7.043, 7.147], [5.978, 8.468, 7.199], [5.896, 9.962, 5.184], [0.026, 11.279, 9.307], [0.007, 1.39, 11.404], [2.018, 2.867, 11.459], [2.009, 4.192, 9.329], [0.023, 11.298, 13.49], [7.989, 1.423, 15.54], [2.021, 2.875, 15.488], [1.997, 4.394, 13.473], [0.018, 5.705, 9.306], [0.003, 6.987, 11.509], [2.015, 8.478, 11.449], [2.002, 9.716, 9.215], [0.018, 5.702, 13.486], [0.095, 7.073, 15.426], [2.017, 8.45, 15.483], [2.093, 9.869, 13.575], [3.972, 11.288, 9.31], [3.979, 1.299, 11.517], [5.966, 2.869, 11.465], [5.983, 4.222, 9.326], [3.973, 11.286, 13.495], [3.995, 1.331, 15.433], [5.968, 2.88, 15.494], [5.993, 4.423, 13.491], [3.979, 5.706, 9.307], [3.993, 6.956, 11.503], [5.976, 8.469, 11.459], [5.992, 9.807, 9.33], [3.978, 5.693, 13.488], [3.902, 7.043, 15.438], [5.978, 8.468, 15.489], [5.896, 9.962, 13.474], [7.932, 11.271, 17.588], [0.006, 1.702, 19.472], [2.018, 2.947, 19.478], [2.005, 4.418, 17.641], [7.947, 11.217, 21.344], [7.854, 1.573, 23.294], [2.044, 2.852, 23.295], [2.001, 4.437, 21.282], [7.955, 5.643, 17.515], [7.84, 6.948, 19.472], [2.004, 8.285, 19.498], [1.991, 9.774, 17.434], [7.957, 5.631, 21.402], [0.002, 7.057, 23.279], [2.022, 8.364, 23.27], [2.138, 9.905, 21.485], [4.032, 11.29, 17.598], [3.996, 1.587, 19.584], [5.977, 2.938, 19.477], [5.978, 4.282, 17.521], [4.034, 0.004, 21.365], [4.16, 1.455, 23.192], [5.979, 2.926, 23.285], [5.988, 4.306, 21.4], [4.027, 5.631, 17.518], [4.138, 6.919, 19.463], [5.968, 8.348, 19.484], [5.985, 9.63, 17.548], [4.028, 5.628, 21.401], [3.994, 7.023, 23.293], [5.971, 8.351, 23.269], [5.854, 9.758, 21.359], [7.932, 11.271, 25.268], [0.006, 1.702, 27.152], [2.018, 2.947, 27.159], [2.005, 4.418, 25.321], [7.947, 11.217, 29.025], [7.854, 1.573, 30.975], [2.044, 2.852, 30.976], [2.001, 4.437, 28.963], [7.955, 5.643, 25.196], [7.84, 6.948, 27.152], [2.004, 8.285, 27.179], [1.991, 9.774, 25.114], [7.957, 5.631, 29.082], [0.002, 7.057, 30.96], [2.022, 8.364, 30.95], [2.138, 9.905, 29.165], [4.032, 11.29, 25.278], [3.996, 1.587, 27.265], [5.977, 2.938, 27.158], [5.978, 4.282, 25.202], [4.034, 0.004, 29.045], [4.16, 1.455, 30.873], [5.979, 2.926, 30.966], [5.988, 4.306, 29.081], [4.027, 5.631, 25.199], [4.138, 6.919, 27.144], [5.968, 8.348, 27.165], [5.985, 9.63, 25.229], [4.028, 5.628, 29.081], [3.994, 7.023, 30.974], [5.971, 8.351, 30.95], [5.854, 9.758, 29.039]]}, "superlattice_after_relaxing": {"cell_A": [[7.99, 0.0, 0.0], [0.0, 11.3, 0.0], [0.0, 0.0, 31.943]], "symbols": ["In", "P", "In", "P", "In", "P", "In", "P", "In", "P", "In", "P", "Ga", "P", "Ga", "P", "In", "P", "In", "P", "Ga", "P", "In", "P", "In", "P", "In", "P", "Ga", "P", "In", "P", "In", "P", "In", "P", "In", "P", "In", "P", "In", "P", "In", "P", "Ga", "P", "Ga", "P", "In", "P", "In", "P", "Ga", "P", "In", "P", "In", "P", "In", "P", "Ga", "P", "In", "P", "Hg", "S", "Zn", "S", "Hg", "S", "Hg", "S", "Zn", "S", "Hg", "S", "Zn", "S", "Zn", "S", "Hg", "S", "Zn", "S", "Zn", "S", "Zn", "S", "Zn", "S", "Zn", "S", "Zn", "S", "Zn", "S", "Hg", "S", "Zn", "S", "Hg", "S", "Hg", "S", "Zn", "S", "Hg", "S", "Zn", "S", "Zn", "S", "Hg", "S", "Zn", "S", "Zn", "S", "Zn", "S", "Zn", "S", "Zn", "S", "Zn", "S", "Zn", "S"], "positions_A": [[-0.027, 11.267, 1.087], [-0.005, 1.46, 3.12], [2.015, 2.934, 3.185], [2.0, 4.319, 1.098], [0.024, 11.371, 5.209], [7.991, 1.498, 7.254], [2.023, 2.949, 7.226], [1.997, 4.455, 5.207], [-0.059, 5.714, 1.103], [-0.008, 7.064, 3.251], [2.01, 8.557, 3.18], [1.992, 9.788, 0.975], [0.018, 5.767, 5.218], [0.098, 7.134, 7.157], [2.019, 8.514, 7.205], [2.093, 9.936, 5.308], [4.014, 11.255, 1.122], [3.99, 1.373, 3.245], [5.967, 2.958, 3.163], [5.973, 4.172, 0.943], [3.974, 11.357, 5.222], [3.996, 1.406, 7.151], [5.97, 2.952, 7.208], [5.993, 4.49, 5.204], [4.039, 5.719, 1.105], [4.0, 7.04, 3.245], [5.977, 8.56, 3.155], [5.991, 9.742, 0.932], [3.978, 5.759, 5.217], [3.904, 7.105, 7.167], [5.981, 8.53, 7.208], [5.897, 10.032, 5.192], [0.025, 11.342, 9.297], [0.011, 1.43, 11.403], [2.02, 2.912, 11.476], [2.014, 4.261, 9.36], [0.033, 11.348, 13.496], [7.998, 1.559, 15.481], [2.022, 2.999, 15.467], [2.001, 4.491, 13.45], [0.017, 5.769, 9.33], [0.003, 7.077, 11.517], [2.017, 8.562, 11.445], [2.004, 9.788, 9.215], [0.019, 5.795, 13.49], [0.099, 7.008, 15.515], [2.025, 8.384, 15.448], [2.098, 9.9, 13.602], [3.978, 11.35, 9.301], [3.984, 1.339, 11.508], [5.972, 2.913, 11.464], [5.984, 4.283, 9.337], [3.977, 11.334, 13.488], [3.994, 1.469, 15.35], [5.976, 2.982, 15.436], [5.995, 4.517, 13.451], [3.986, 5.776, 9.332], [4.0, 7.051, 11.512], [5.982, 8.564, 11.499], [5.994, 9.87, 9.344], [3.984, 5.789, 13.492], [3.908, 6.974, 15.529], [5.981, 8.4, 15.529], [5.903, 10.002, 13.573], [7.966, 11.343, 17.385], [0.008, 1.608, 19.47], [2.021, 2.835, 19.488], [2.015, 4.304, 17.622], [7.945, 11.136, 21.327], [7.847, 1.5, 23.283], [2.034, 2.78, 23.267], [2.001, 4.368, 21.25], [7.995, 5.647, 17.453], [7.847, 6.891, 19.453], [2.009, 8.235, 19.444], [2.008, 9.703, 17.363], [7.956, 5.563, 21.375], [0.003, 6.976, 23.266], [2.022, 8.294, 23.25], [2.136, 9.823, 21.457], [4.012, 11.406, 17.37], [3.997, 1.488, 19.573], [5.979, 2.835, 19.504], [5.983, 4.288, 17.597], [4.033, -0.072, 21.358], [4.153, 1.382, 23.191], [5.973, 2.855, 23.288], [5.987, 4.236, 21.4], [4.0, 5.631, 17.456], [4.135, 6.858, 19.445], [5.968, 8.288, 19.51], [5.983, 9.714, 17.686], [4.027, 5.56, 21.377], [3.989, 6.943, 23.282], [5.971, 8.265, 23.267], [5.851, 9.681, 21.386], [7.929, 11.21, 25.262], [0.002, 1.637, 27.155], [2.014, 2.885, 27.156], [2.001, 4.336, 25.307], [7.949, 11.144, 29.0], [7.871, 1.443, 31.004], [2.045, 2.867, 31.095], [1.998, 4.344, 28.973], [7.956, 5.567, 25.184], [7.836, 6.866, 27.143], [2.003, 8.204, 27.165], [1.986, 9.7, 25.103], [7.958, 5.549, 29.071], [-0.003, 7.103, 30.88], [2.02, 8.435, 31.011], [2.136, 9.848, 29.137], [4.023, 11.223, 25.287], [3.993, 1.524, 27.277], [5.974, 2.874, 27.16], [5.975, 4.209, 25.201], [4.028, -0.063, 29.042], [4.126, 1.33, 30.925], [5.971, 2.811, 30.996], [5.988, 4.21, 29.102], [4.021, 5.552, 25.185], [4.136, 6.834, 27.134], [5.964, 8.268, 27.13], [5.982, 9.561, 25.212], [4.024, 5.539, 29.069], [3.991, 7.069, 30.889], [5.966, 8.427, 30.944], [5.847, 9.716, 28.968]]}, "run_times": ["r²SCAN+rVV10 relaxation of a strained layer in VASP, 2 runs (32 atoms): 1,931 to 2,839 s each on 16 vCPUs (AMD EPYC, Intel Xeon).", "r²SCAN and HSE06 levels of a strained layer in VASP, 2 runs (32 atoms): 1,856 to 2,049 s each on 16 vCPUs (AMD EPYC, Intel Xeon).", "r²SCAN levels of a strained layer, without and with spin–orbit coupling, in VASP, 2 runs (32 atoms): 770 to 1,035 s each on 16 vCPUs (AMD EPYC).", "r²SCAN relaxation of the superlattice in VASP (128 atoms): 3,342 s on 60 vCPUs (AMD EPYC)."]}